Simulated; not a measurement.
{"formula": "Ca2(SO3)2·H2O", "space_group": "Pbcn", "property": "band gap under pressure", "method": {"name": "r²SCAN, from cells of slightly less and more volume with the shape and atoms relaxed, at 0 K", "program": "dft", "known_error": "In our tests of r²SCAN on nine mostly stiff crystals without moments, the gap's dE/d ln V was on average 1.0 eV from the measured one and its dE/dP 7 meV per GPa, though a soft crystal's error per GPa can be many times that."}, "notes": ["The remaining notes are on the crystal's structure and ground state.", "The gap in r²SCAN is typically 20 to 30% too narrow, by our tests."], "caution": "Some of these results are doubtful; see the notes after them.", "values": {"gap_slope_with_pressure_meV_per_GPa": 14.5, "gap_slope_with_log_volume_eV": -0.8, "least_direct_gap_slope_with_log_volume_eV": -0.96, "hydrostatic_bulk_modulus_GPa": 55.1}, "structure": {"cell": {"a": 10.741, "b": 6.376, "c": 9.866}, "sites": [["Ca", "8d", 0.1442, 0.0204, 0.1295], ["H", "8d", 0.0463, 0.3576, 0.309], ["S", "8d", 0.1302, 0.3347, 0.8818], ["O", "4c", 0, 0.2612, 0.25], ["O", "8d", 0.0506, 0.1377, 0.9022], ["O", "8d", 0.2105, 0.283, 0.7587], ["O", "8d", 0.2164, 0.327, 0.0043]], "relaxed_in": "r²SCAN", "starting_structure": "a measured one from the Crystallography Open Database"}, "ground_state": {"method": "r²SCAN", "program": "dft", "energy_above_hull_meV_per_atom": 62, "band_gap_eV": 5.66, "magnetic_order": "none"}, "notes_on_the_results": {"notes": ["With 2% less and more volume (steps of 0.02 in ln V), and the shape and atoms relaxed, the pressure changes by +1.16 and −1.04 GPa, which is a bulk modulus of 55.1 GPa. Each 1% of volume changes a by 0.07%, b by 0.58% and c by 0.35%.", "The r²SCAN gap changes by +15 meV when squeezed and by −17 meV when stretched, so dE/d ln V is −0.80 eV and dE/dP is 14.5 meV per GPa.", "The least direct gap changes by +17 meV when squeezed and by −21 meV when stretched, so its dE/d ln V is −0.96 eV and its dE/dP is 17.4 meV per GPa.", "A slope of under 1 eV in the volume is within the method's error, so even its sign is unsure."]}, "run_times": {"this_property": ["r²SCAN relaxation in a fixed cell, 8 runs (52 atoms, 60 k-points): from 25 s (6 steps) to 3.2 min (8 steps) on 16 vCPUs, summing to 9.4 min.", "r²SCAN single point with band energies, 3 runs (52 atoms, 16 k-points, bands at 71 k-points): 32 to 48 s each on 16 vCPUs, summing to 2.1 min.", "Together these used 3.1 vCPU-hours."]}}